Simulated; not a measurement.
{"formula": "AgAlS1.792Se0.208", "space_group": "I-42d", "property": "random alloy", "of": {"alloy": "AgAl(S1-xSex)2", "x": 0.104}, "method": {"name": "r²SCAN on a special quasirandom cell of 96 atoms, at 0 K and without the entropy of mixing; the gap is HSE06's without spin–orbit coupling, self-consistent on one k-point, plus what a dense mesh adds in the end members, and with degenerate band edges averaged", "program": "The DFT code, and icet 4.0 for the arrangement", "known_error": "In our tests on 14 alloys of tetrahedral semiconductors, the gap (with spin–orbit coupling, where that was calculated) was on average 0.2 eV narrower than the measured one (mostly at low temperature); outside the nitrides the bowing was on average 0.1 eV off, and usually too small; and six alloys' interaction parameters lay on average 0.03 eV from those fitted to phase diagrams, usually above."}, "notes": ["The gap with spin–orbit coupling is HSE06's, less the 0.02 eV that the coupling takes from the end members' gaps in r²SCAN, in proportion.", "The distances are means over each shared site's 4 nearest atoms.", "The formation energy is relative to fcc Ag, fcc Al, orthorhombic S₈ and trigonal Se."], "structure": {"cell": {"a": 5.758, "c": 10.402}, "sites": [["Ag", "4a", 0, 0, 0], ["Al", "4b", 0, 0, 0.5], [{"S": 0.896, "Se": 0.104}, "8d", 0.2943, 0.25, 0.125]], "relaxed_in": "r²SCAN", "starting_structure": "one between the relaxed AgAlS2 and AgAlSe2, both begun in the structure of AgAlS2, which is a measured one from the Crystallography Open Database"}, "values": {"band_gap_eV": 2.99, "band_gap_with_spin_orbit_eV": 2.97, "gap_type": "direct", "valence_top_at": "Γ", "conduction_bottom_at": "Γ", "bowing_at_this_x_eV": 0.93, "end_members_gaps_in_this_structure_eV": {"AgAlS2": 3.16, "AgAlSe2": 2.31}, "mixing_energy_meV_per_atom": 2.1, "interaction_parameter_eV_per_shared_site": 0.045, "formation_energy_eV_per_atom": -0.893, "density_g_per_cm3": 4.02, "volume_Å3_per_atom": 21.55, "volume_above_vegards_law_percent": -0.1, "mean_nearest_neighbour_distances_Å": {"Ag–S": 2.57, "Ag–Se": 2.67, "Al–S": 2.26, "Al–Se": 2.38}}, "ground_state": {"method": "r²SCAN", "program": "dft", "energy_above_hull_meV_per_atom": 2}, "notes_on_the_results": {"notes": ["The structure is the supercell's average, in AgAlS2's symmetry, and the atoms lie up to 0.23 Å from its sites. A learned potential took the relaxation's first steps, and DFT finished it."]}, "run_times": {"this_property": ["r²SCAN single point, 6 runs (8 atoms): from 5 s (245 k-points) to 20 s (96 k-points) on 4 vCPUs (AMD EPYC), summing to 72 s.", "r²SCAN relaxation, 2 runs (8 atoms, 75 k-points, 4 steps): 5 to 14 s each on 4 vCPUs (AMD EPYC).", "r²SCAN relaxation (96 atoms, 2×2×2 k-mesh, 4 steps): 90 s on 16 vCPUs (AMD EPYC).", "r²SCAN single point with band energies, 6 runs (8 atoms): from 5 s (75 k-points, bands at 39 k-points) to 16 s (75 k-points, bands at 49 k-points) on 4 vCPUs (AMD EPYC), summing to 51 s.", "r²SCAN single point with band energies (96 atoms, 1 k-point, bands at 9 k-points): 69 s on 16 vCPUs (AMD EPYC).", "The learned potential PET-MAD, first guess at the structure, which DFT may not use (8 atoms): 10 s on 4 vCPUs (AMD EPYC).", "The learned potential PET-MAD, relaxations of the shaken end members, with the choice of their supercell (96 atoms): 66 s on 4 vCPUs (AMD EPYC).", "HSE06 single point with band energies, 4 runs (8 atoms, bands at 4 k-points): from 19 s to 34 s (both of those: 12 k-points) on 16 vCPUs (AMD EPYC), summing to 1.9 min.", "icet and the learned potential PET-MAD, search for a special quasirandom structure, and its relaxation to start DFT from (96 atoms): 40 s on 4 vCPUs (Intel Xeon).", "r²SCAN+SOC single point with band energies, 2 runs (8 atoms, 12 k-points, bands at 4 k-points): 16 to 26 s each on 4 vCPUs (AMD EPYC).", "HSE06 single point with unfolded bands (96 atoms, 1 k-point, bands at 3 k-points): 34 min on 16 vCPUs (AMD EPYC).", "Together these used 11 vCPU-hours.", "Its runs, timed or not, include those on its pure end members."]}}